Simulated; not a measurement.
{"material": "amorphous Hf₀.₈P₀.₂O₂.₁ on monolayer WSe₂", "family": "amorphous insulators on monolayer channels", "design": {"channel": "WSe2", "host": "Hf", "guest": "P", "share": 0.2, "nitrogen": 0}, "what": "one cell of amorphous Hf₀.₈P₀.₂O₂.₁", "formula": "Hf24O63P6", "method": "Quenched from the melt with the learned potential PET-MAD, which also gave the vibrations, and relaxed with its cell in r²SCAN (our DFT code). The gap with vibrations is from one snapshot, so its difference from the gap at rest is noisy. A gap is at Γ. It passes over one filled level for every 20 anions, and up to as many empty ones that are spread over fewer than ten atoms. The optical permittivity is from r²SCAN in VASP.", "check_against_measurements": {"summary": "This method failed its check, against 20 barriers for holes by photoemission on MoS₂ and WS₂ of one or more layers. A change of insulator was 1.31 eV off (root mean square), where 0.5 was allowed and predicting no change gives 1.28. The values were 1.0 eV off, and the worst, one each of TiO₂ and ZnO, 2.5 eV. Three changes of channel on silica were 0.95 eV off, against 0.57. Six conduction edges by internal photoemission were from 0.4 eV too low to 1.4 eV too high. These figures are from before hydrogen was tethered to the anions in the melt. The channel's gap, which the barrier for electrons subtracts, is unchecked, as are the density, the permittivity and the bonds.", "properties": {}}, "caveats": ["By our own rule, a cell is partly crystallised if its cations' strongest Bragg peak is over half a perfect crystal's. Glassy ones have 0.15 to 0.4 of it, and some lie between.", "The hybrid's gaps of these glasses can miss those of real films by about 2 eV either way. Silica's is 9.9 eV against a measured 8.9 (Afanas'ev and Stesmans, 2000)."], "quench_ps": 13.8, "partly_crystallised": false, "density_g_cm3": 7.342, "optical_permittivity_zz": 3.533, "gap_ev": {"r2scan": 4.831, "hse06": 5.966, "dielectric_dependent_pbe0": 7.058, "dielectric_dependent_pbe0_with_vibrations": 6.87}, "cations": {"Hf": {"anions_around": 6.708, "median_bond_angstrom": 2.119}, "P": {"anions_around": 4.0, "median_bond_angstrom": 1.534}}, "largest_force_left_ev_angstrom": 0.038, "structure_from_learned_potential": {"lattice_angstrom": [[10.754, 0.0, 0.0], [0.0, 10.754, 0.0], [0.0, 0.0, 10.754]], "sites_fractional": [["O", 0.6376, 0.0202, 0.7358], ["Hf", 0.5121, 0.3824, 0.9026], ["O", 0.467, 0.5323, 0.7952], ["Hf", 0.3799, 0.9539, 0.2276], ["O", 0.5485, 0.6314, 0.3867], ["O", 0.1177, 0.6589, 0.7103], ["O", 0.4923, 0.1878, 0.9473], ["Hf", 0.6288, 0.5097, 0.2474], ["Hf", 0.4877, 0.9177, 0.7128], ["Hf", 0.4242, 0.5291, 0.4899], ["O", 0.8605, 0.8901, 0.8065], ["O", 0.8387, 0.2979, 0.0049], ["O", 0.8501, 0.1182, 0.5961], ["Hf", 0.1381, 0.0994, 0.4235], ["O", 0.4843, 0.1426, 0.2248], ["O", 0.8759, 0.7727, 0.3732], ["O", 0.9654, 0.1023, 0.9923], ["P", 0.9776, 0.8134, 0.4653], ["O", 0.9769, 0.5127, 0.8922], ["Hf", 0.7776, 0.1688, 0.4155], ["O", 0.3322, 0.2809, 0.821], ["O", 0.4396, 0.3537, 0.5584], ["O", 0.9289, 0.8143, 0.5998], ["O", 0.6436, 0.6151, 0.9456], ["O", 0.9199, 0.5439, 0.554], ["P", 0.0893, 0.4297, 0.8667], ["O", 0.7612, 0.9736, 0.4411], ["O", 0.6452, 0.8046, 0.6088], ["P", 0.9413, 0.2292, 0.9358], ["O", 0.8925, 0.7172, 0.9882], ["Hf", 0.2575, 0.8776, 0.9644], ["Hf", 0.7558, 0.9108, 0.2638], ["Hf", 0.203, 0.7061, 0.2849], ["O", 0.2062, 0.5004, 0.8869], ["O", 0.9794, 0.1906, 0.4109], ["O", 0.0786, 0.8508, 0.9174], ["O", 0.4423, 0.8981, 0.0539], ["Hf", 0.5236, 0.8099, 0.4487], ["O", 0.3895, 0.4544, 0.0256], ["Hf", 0.9017, 0.9222, 0.9922], ["O", 0.4962, 0.6323, 0.1338], ["O", 0.6801, 0.5283, 0.5843], ["Hf", 0.31, 0.6367, 0.7708], ["O", 0.3949, 0.0786, 0.7533], ["O", 0.0847, 0.3812, 0.7317], ["P", 0.795, 0.4893, 0.5097], ["O", 0.9227, 0.8761, 0.1703], ["O", 0.6739, 0.3076, 0.289], ["O", 0.0703, 0.3098, 0.9527], ["Hf", 0.6231, 0.6394, 0.7418], ["O", 0.3193, 0.8284, 0.7924], ["O", 0.7164, 0.9289, 0.0461], ["O", 0.3043, 0.1933, 0.4643], ["O", 0.6088, 0.3795, 0.0697], ["Hf", 0.2661, 0.2976, 0.6212], ["O", 0.2582, 0.5746, 0.4194], ["Hf", 0.9753, 0.2541, 0.6121], ["O", 0.229, 0.841, 0.1479], ["O", 0.3527, 0.8124, 0.3509], ["O", 0.3378, 0.6792, 0.9702], ["O", 0.441, 0.6805, 0.6152], ["Hf", 0.1152, 0.5487, 0.549], ["O", 0.7748, 0.5231, 0.373], ["O", 0.0481, 0.6238, 0.2337], ["O", 0.0876, 0.7208, 0.4557], ["O", 0.2745, 0.5775, 0.1733], ["Hf", 0.7743, 0.9536, 0.6435], ["O", 0.281, 0.0745, 0.9523], ["O", 0.9174, 0.2239, 0.7978], ["Hf", 0.89, 0.6772, 0.1741], ["O", 0.5635, 0.9096, 0.2932], ["Hf", 0.5944, 0.7835, 0.0289], ["Hf", 0.636, 0.2059, 0.1401], ["O", 0.6767, 0.404, 0.8262], ["O", 0.1176, 0.3656, 0.5128], ["Hf", 0.9601, 0.7253, 0.7996], ["O", 0.2777, 0.4962, 0.6383], ["O", 0.7948, 0.5196, 0.132], ["O", 0.4376, 0.9397, 0.5412], ["O", 0.7654, 0.0987, 0.2306], ["O", 0.7037, 0.7339, 0.1948], ["P", 0.373, 0.5837, 0.0753], ["O", 0.5644, 0.7941, 0.8399], ["O", 0.2353, 0.0565, 0.2762], ["O", 0.1309, 0.1498, 0.6185], ["Hf", 0.7859, 0.4958, 0.9442], ["P", 0.3726, 0.1497, 0.8728], ["Hf", 0.4746, 0.2454, 0.3958], ["O", 0.0391, 0.9371, 0.4325], ["O", 0.608, 0.168, 0.4831], ["O", 0.8078, 0.6248, 0.776], ["O", 0.4723, 0.4227, 0.3279], ["O", 0.816, 0.3457, 0.5218]]}, "structure_after_r2scan": {"lattice_angstrom": [[10.724, -0.196, 0.039], [-0.196, 10.807, 0.278], [0.039, 0.278, 10.7]], "sites_fractional": [["O", 0.6456, 0.0161, 0.7342], ["Hf", 0.505, 0.3852, 0.9074], ["O", 0.4629, 0.5363, 0.8005], ["Hf", 0.3829, 0.9595, 0.2218], ["O", 0.5508, 0.6394, 0.3883], ["O", 0.122, 0.6568, 0.709], ["O", 0.4906, 0.1889, 0.9473], ["Hf", 0.6295, 0.5292, 0.248], ["Hf", 0.4885, 0.9233, 0.7115], ["Hf", 0.428, 0.5283, 0.4923], ["O", 0.8648, 0.886, 0.8051], ["O", 0.8224, 0.2846, 0.0051], ["O", 0.8516, 0.1134, 0.5906], ["Hf", 0.1372, 0.1063, 0.418], ["O", 0.4886, 0.1439, 0.2268], ["O", 0.8781, 0.7737, 0.3786], ["O", 0.9577, 0.0987, 0.9926], ["P", 0.9819, 0.8132, 0.4676], ["O", 0.9735, 0.5131, 0.8911], ["Hf", 0.778, 0.1665, 0.4111], ["O", 0.3274, 0.2767, 0.8193], ["O", 0.4418, 0.35, 0.5598], ["O", 0.9337, 0.8084, 0.6035], ["O", 0.647, 0.622, 0.9526], ["O", 0.921, 0.5432, 0.5561], ["P", 0.0812, 0.4295, 0.8642], ["O", 0.756, 0.9686, 0.4388], ["O", 0.6463, 0.8018, 0.6105], ["P", 0.9273, 0.2245, 0.9348], ["O", 0.8996, 0.7103, 0.9927], ["Hf", 0.2617, 0.8726, 0.9595], ["Hf", 0.7601, 0.9099, 0.2613], ["Hf", 0.2058, 0.7054, 0.2859], ["O", 0.2038, 0.4918, 0.8864], ["O", 0.9797, 0.1962, 0.4038], ["O", 0.0824, 0.8489, 0.9117], ["O", 0.4444, 0.8998, 0.0466], ["Hf", 0.525, 0.8144, 0.4494], ["O", 0.3862, 0.4535, 0.0341], ["Hf", 0.9092, 0.9151, 0.9871], ["O", 0.4882, 0.636, 0.1345], ["O", 0.6809, 0.5269, 0.5866], ["Hf", 0.3097, 0.6371, 0.7672], ["O", 0.4012, 0.0813, 0.7552], ["O", 0.073, 0.3874, 0.7288], ["P", 0.7947, 0.4891, 0.5121], ["O", 0.9259, 0.8713, 0.1688], ["O", 0.6787, 0.3046, 0.2901], ["O", 0.0549, 0.308, 0.9526], ["Hf", 0.6251, 0.6389, 0.7434], ["O", 0.3196, 0.8283, 0.7861], ["O", 0.7248, 0.9213, 0.042], ["O", 0.3027, 0.1994, 0.4603], ["O", 0.6109, 0.3872, 0.0657], ["Hf", 0.2654, 0.2949, 0.619], ["O", 0.2628, 0.5767, 0.4221], ["Hf", 0.9727, 0.254, 0.6097], ["O", 0.2296, 0.8419, 0.1457], ["O", 0.3548, 0.8163, 0.3505], ["O", 0.331, 0.6759, 0.9685], ["O", 0.439, 0.6802, 0.6101], ["Hf", 0.1166, 0.5467, 0.5516], ["O", 0.7753, 0.529, 0.3741], ["O", 0.0454, 0.621, 0.2522], ["O", 0.0941, 0.7274, 0.4586], ["O", 0.2654, 0.5744, 0.1757], ["Hf", 0.7778, 0.9462, 0.6435], ["O", 0.2794, 0.0687, 0.9526], ["O", 0.9033, 0.2231, 0.7965], ["Hf", 0.8922, 0.6739, 0.1825], ["O", 0.5679, 0.9066, 0.2814], ["Hf", 0.5932, 0.7864, 0.0252], ["Hf", 0.6464, 0.2154, 0.1408], ["O", 0.6678, 0.4225, 0.8266], ["O", 0.1178, 0.3675, 0.5115], ["Hf", 0.9669, 0.7242, 0.7987], ["O", 0.2796, 0.4909, 0.6407], ["O", 0.7977, 0.5159, 0.1387], ["O", 0.4449, 0.9446, 0.5369], ["O", 0.7688, 0.0979, 0.2264], ["O", 0.704, 0.7244, 0.1987], ["P", 0.3659, 0.5811, 0.0777], ["O", 0.559, 0.7907, 0.8372], ["O", 0.2388, 0.0536, 0.278], ["O", 0.1259, 0.1501, 0.6179], ["Hf", 0.7807, 0.501, 0.9518], ["P", 0.3731, 0.1486, 0.8723], ["Hf", 0.4806, 0.2461, 0.3958], ["O", 0.0371, 0.9428, 0.435], ["O", 0.6092, 0.1648, 0.4856], ["O", 0.8082, 0.6308, 0.7782], ["O", 0.4814, 0.4279, 0.3311], ["O", 0.8137, 0.3459, 0.522]]}, "run_times": ["r²SCAN and HSE06 on the channel in our DFT code, 2 runs (3 to 12 atoms): 24 to 45 s each on 16 vCPUs (AMD EPYC, Intel Xeon).", "melt, quench and vibrations of the glass with PET-MAD, 6 runs (93 atoms): 1,009 to 1,897 s each on 4 vCPUs (AMD EPYC, Intel Xeon).", "r²SCAN relaxation of the glass in our DFT code, 6 runs (93 atoms): 113 to 845 s each on 16 vCPUs (AMD EPYC).", "levels of the glass in our DFT code, once with HSE06 and twice with dielectric-dependent PBE0, 6 runs (93 atoms): 370 to 1,429 s each on 16 vCPUs (AMD EPYC, Intel Xeon).", "melt and quench of the film with PET-MAD, 16 runs (136 atoms): 2,160 to 2,617 s each on 4 vCPUs (AMD EPYC).", "relaxation of the sheet on the film with PET-MAD and D3, 16 runs (172 atoms): 290 to 881 s each on 4 vCPUs (AMD EPYC, Intel Xeon).", "r²SCAN+rVV10 relaxation of the stack in our DFT code, 16 runs (172 atoms): 101 to 336 s each on 16 vCPUs (AMD EPYC, Intel Xeon)."]}